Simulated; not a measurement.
{"formula": "LaPd3P", "space_group": "Aea2", "property": "electric field gradients and quadrupole couplings", "method": {"name": "r²SCAN", "program": "dft", "known_error": "In our tests on 74 crystals, 83 quadrupole couplings of various elements lay typically 10% from the measured ones, and within 25% four times in five, though small ones can be far off."}, "notes": ["The gradients are for atoms at rest. Vzz is the tensor's principal value of largest size. A coupling is the size of eQVzz/h, for the isotope's tabulated quadrupole moment Q (Stone, IAEA, INDC(NDS)-0833, 2021). A site's number counts its element's sites in the structure's order."], "caution": "Some of these results are doubtful; see the notes after them.", "values": {"sites": {"La1": {"Vzz_1e21_V_per_m2": 1.74, "asymmetry": 0.55, "Vzz_axis": "at 58° to its shortest bond (to Pd)", "isotope": "139La", "quadrupole_coupling_size_MHz": 8.65, "highest_NQR_line_MHz": 1.8}, "La2": {"Vzz_1e21_V_per_m2": -2.94, "asymmetry": 0.94, "Vzz_axis": "along c", "isotope": "139La", "quadrupole_coupling_size_MHz": 14.7, "highest_NQR_line_MHz": 2.84}, "Pd1": {"Vzz_1e21_V_per_m2": null}, "Pd2": {"Vzz_1e21_V_per_m2": null}, "Pd3": {"Vzz_1e21_V_per_m2": null}, "P": {"Vzz_1e21_V_per_m2": -0.76, "asymmetry": 0.72}}}, "structure": {"cell": {"a": 9.033, "b": 9.138, "c": 9.085}, "sites": [["La", "4a", 0, 0, 0], ["La", "4a", 0, 0, 0.4587], ["Pd", "8b", 0.0518, 0.2261, 0.7161], ["Pd", "8b", 0.2182, 0.448, 0.2269], ["Pd", "8b", 0.2233, 0.2476, 0.9934], ["P", "8b", 0.1914, 0.1884, 0.2545]], "relaxed_in": "r²SCAN", "starting_structure": "a guess, made by putting other elements into another crystal's structure, and relaxing or resizing it with learned potentials"}, "ground_state": {"method": "r²SCAN", "program": "dft", "energy_above_hull_meV_per_atom": 0, "magnetic_order": "none"}, "notes_on_the_results": {"notes": ["In 10²¹ V/m², Vzz comes out as −8.72 (asymmetry 0.37) at Pd1, −9.43 (asymmetry 0.61) at Pd2 and −13.7 (asymmetry 0.42) at Pd3. That isn't given as a value, since it's what is left of large parts that cancel, on which our codes have disagreed.", "At P, a coarser mesh of k-points may change the gradient by up to a quarter, or by 0.04 × 10²¹ V/m² where it is small.", "Where the asymmetry is near 1, Vzz's sign and axis say little."]}, "run_times": {"this_property": ["r²SCAN single point with electric field gradients, 2 runs (20 atoms): 24 s (256 k-points) and 78 s (500 k-points) on 16 vCPUs."]}}